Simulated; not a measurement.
{"property": "XPS core-level shifts at a defect", "host": "hafnon, HfSiO₄", "formula": "HfSiO4", "space_group": "I4_1/amd", "defect": "vanadium (V, which isn't a vacancy) on a site of Hf", "symbol": "V_Hf(+1)", "charge": 1, "series": ["Core-level shifts of the host's atoms around a guest on a site of Hf in hafnon, HfSiO₄"], "method": "Every value is calculated by DFT, and not measured, in the plane-wave PAW program VASP 6.6.1. The cell has 180 sites, on a lattice from r²SCAN in our DFT code, with one mean-value k-point, a cutoff of 410 eV and the PAW files Hf_sv_GW, O, Si_GW and V_sv. The start is the lowest state of this charge in an earlier search of many sites, shapes and spins, in r²SCAN and HSE06. Its relaxation is in the meta-GGA r²SCAN, as a closed shell. That state's bonds, charges and core levels are used to choose at most three atoms, within 5.5 Å of the defect. On that structure, r²SCAN, the screened hybrid HSE06 and the GGA PBEsol give each one's binding energy as the difference of two total energies (ΔSCF), without and with a whole core hole. Its electron leaves the cell, the valence electrons relax, and the atoms and the other core electrons are held. The hole has no spin, and there is no spin–orbit coupling. Such an energy holds a constant of the PAW file, so only its shift is given, from a reference in the same supercell. Our own code aligns each cell with the perfect one by its far atoms' core levels, and takes out the potential of a charged defect's images, as Kumagai and Oba's point charges (Phys. Rev. B 89, 195205) in the crystal's calculated static permittivity. Bader charges are from critic2, with the smooth valence density summed in the whole density's basins, so they can differ from all-electron ones. The warm-ups start from neutral atoms' density, which in a charged cell draws a harmless warning from VASP's mixer (BRMIX).", "definitions": "A positive shift is to a higher binding energy. It's that between two peaks of one sample, with one Fermi level, in the limit of few defects. A defect that moves the Fermi level also moves all the peaks together, which isn't counted. A charged defect's own potential is counted, with no screening by free carriers or by a nearby defect of the other sign. The initial-state part is from the Kohn–Sham core level in the ground state, and the screening part is the rest, which is negative where the electrons screen the hole better than at the reference. The final state is the one that an SCF with a closed shell reached, and there are no satellites, widths or intensities. Few atoms lie beside a dilute defect, so a shift doesn't show that its peak could be seen. A small v is a vacancy.", "lab_check": "This method missed its lab check, whose mark was a mean miss of 25%. On 36 shifts of a host's atom with one or two known bonds changed, r²SCAN's mean miss was 0.63 eV, or 56% of the measured shifts' mean size (59% in HSE06 and 52% in PBEsol). Of the 34 that were measured at 0.3 eV or more, it gave 33 the right sign and 1 almost no shift, but it gave the smaller shift of Si–H in silicon the wrong sign. All are lines of O, C, Si, Ge or As, so no metal's line was checked, and none was measured at a lone defect in a bulk crystal. They are of the same bond at a surface, at an interface or in a film, where its strain, screening and charge differ. Our shift was too large in 13 of the 14 where our defect was charged (mostly O–H), and too small in 15 of the 22 where it was neutral. On 6 shifts between two forms of a guest, mostly in heavily doped or implanted samples, r²SCAN's mean miss was 2.55 eV (89%), with every sign right. Most of that miss is from two shifts in SiO₂ between forms of opposite charge, which it made about 2.5 times too large.", "known_error": "In our tests in r²SCAN, a cell about twice as large moved 35 shifts at 16 charged defects by a mean 0.02 eV (1.5% of their mean size) and at most 0.08, and 12 shifts at 6 neutral ones by a mean 0.04 eV (6%) and at most 0.15, at a deep defect in silicon. A cutoff of 600 eV with harder PAW files for the light elements moved 20 shifts by a mean 0.01 eV (0.7%). Like atoms' core levels in the perfect cells differ by up to 0.04 eV, and mostly by under 0.01, so a shift of under 0.1 eV means little. Searching 47 defects again, with three times the random moves, found a state that was over 0.1 eV lower at 5 of their 154 stable charges (3%), all in oxides.", "notes": ["V's own line isn't given, as this defect is the reference for V's other forms in this crystal.", "In our tests on a few gas molecules, the frozen core of this PAW file for Si made Si 2p shifts about 10% larger than all-electron ΔSCF's in PySCF with bonds to F or Cl, and about 20% with bonds to O.", "In our tests on a few gas molecules, this PAW file for Hf, with its frozen core, made Hf 4f shifts from the HfO₂ molecule's line about 0.3 eV (19%) larger than all-electron ΔSCF's in PySCF."], "lines": [{"line": "O 1s", "atom": "O3", "which": "the O whose bonds the defect changes most, or one of several such, which is on or near a site of its own, 2.0 Å from the nearest part of the defect", "neighbours_in_r²SCAN": "1 Si at 1.66 Å, 1 V at 1.96 Å and 1 Hf at 2.37 Å", "Bader_charge_in_r²SCAN_e": -1.35, "against": "the line of O in the perfect crystal", "shift_eV": {"r²SCAN": 0.28, "HSE06": 0.36, "PBEsol": 0.27}, "agreement_between_methods": "The three methods agree on the sign. They span 0.09 eV, or 30% of their mean size.", "parts_in_r²SCAN_eV": {"initial_state": 1.02, "screening": -0.74}, "alignment_and_images_included_in_r²SCAN_eV": 0.21, "reference_sites_in_r²SCAN": [{"neighbours": "1 Si at 1.62 Å and 2 Hf at 2.12 to 2.26 Å", "Bader_charge_e": -1.48}]}, {"line": "Si 2p", "atom": "Si13", "which": "of the Si at and around the defect, the one with the largest initial-state shift, which is on or near a site of its own, 3.5 Å from the nearest part of the defect", "neighbours_in_r²SCAN": "4 O at 1.62 to 1.66 Å", "Bader_charge_in_r²SCAN_e": 3.18, "against": "the line of Si in the perfect crystal", "shift_eV": {"r²SCAN": 0.39, "HSE06": 0.41, "PBEsol": 0.37}, "agreement_between_methods": "The three methods agree on the sign. They span 0.04 eV, or 10% of their mean size.", "parts_in_r²SCAN_eV": {"initial_state": 0.51, "screening": -0.12}, "alignment_and_images_included_in_r²SCAN_eV": 0.2, "reference_sites_in_r²SCAN": [{"neighbours": "4 O at 1.62 Å", "Bader_charge_e": 3.19}]}, {"line": "Hf 4f", "atom": "Hf17", "which": "of the Hf at and around the defect, the one with the largest initial-state shift, which is on or near a site of its own, 3.6 Å from the nearest part of the defect", "neighbours_in_r²SCAN": "8 O at 2.11 to 2.37 Å", "Bader_charge_in_r²SCAN_e": 2.74, "against": "the line of Hf in the perfect crystal", "shift_eV": {"r²SCAN": 0.24, "HSE06": 0.26, "PBEsol": 0.23}, "agreement_between_methods": "The three methods agree on the sign. They span 0.03 eV, or 12% of their mean size.", "parts_in_r²SCAN_eV": {"initial_state": 0.27, "screening": -0.03}, "alignment_and_images_included_in_r²SCAN_eV": 0.2, "reference_sites_in_r²SCAN": [{"neighbours": "8 O at 2.12 to 2.26 Å", "Bader_charge_e": 2.74}]}], "structure_in_r²SCAN": {"shape": "One V lies on an 8-fold site of Hf, with 8 O at 1.96 to 2.19 Å.", "largest_force_eV_per_Å": 0.02, "triplet_above_the_closed_shell_at_this_structure_and_k_point_eV": 1.52, "nearest_and_most_shifted_atoms": {"columns": "atom, x, y and z (Å from the defect's middle), Bader charge (e), and initial-state shift (eV; Hf 4f, O 1s and Si 2p) from its own site in the perfect crystal, or for one of the defect's own atoms from its reference", "rows": ["V1 0.000 0.000 0.000 +2.36 –", "O2 -1.918 0.001 -0.424 -1.35 +1.02", "O3 1.918 -0.001 -0.424 -1.35 +1.02", "O4 -0.001 -1.918 0.424 -1.35 +1.02", "O5 0.001 1.919 0.424 -1.35 +1.02", "O6 1.183 0.001 1.841 -1.38 +0.74", "O7 -1.183 0.000 1.841 -1.38 +0.74", "O8 -0.001 1.183 -1.841 -1.38 +0.74", "O9 0.001 -1.183 -1.841 -1.38 +0.74", "Si10 0.000 0.000 2.964 +3.18 +0.38", "Si11 0.000 0.000 -2.963 +3.18 +0.38", "Si12 -3.191 0.001 -1.493 +3.18 +0.51", "Si13 3.191 -0.001 -1.493 +3.18 +0.51", "Si14 -0.001 -3.191 1.493 +3.18 +0.51", "Si15 0.001 3.192 1.493 +3.18 +0.51", "Hf16 0.000 3.287 -1.505 +2.74 +0.27", "Hf17 -3.287 0.000 1.506 +2.74 +0.27"]}, "primitive_cell_Å": ["3.2906 3.2906 2.9854", "-3.2906 -3.2906 2.9854", "3.2906 -3.2906 -2.9854"], "supercell_matrix": [[3, 1, 1], [-1, 0, 2], [-2, -3, -2]], "nearest_image_Å": 13.7}, "run_times": ["r²SCAN relaxation in VASP, with core levels and a triplet's single point (180 atoms): 6,382 s on 16 vCPUs (Intel Xeon).", "r²SCAN relaxation of the perfect cell in VASP, with core levels (180 atoms): 632 s on 16 vCPUs (AMD EPYC).", "r²SCAN single point in VASP, and its Bader charges in critic2, 2 runs (180 atoms): 389 to 734 s each on 16 vCPUs (AMD EPYC, Intel Xeon).", "r²SCAN single points without a core hole and with each, in VASP, from a semilocal warm-up, 4 runs (180 atoms): 908 to 1,888 s each on 16 vCPUs (AMD EPYC).", "HSE06 single point without a core hole, in VASP, from a semilocal warm-up, 2 runs (180 atoms): 2,858 to 4,044 s each on 16 vCPUs (AMD EPYC).", "HSE06 single point with a core hole, in VASP, from a semilocal warm-up, 6 runs (180 atoms): 2,060 to 18,011 s each on 16 vCPUs (AMD EPYC, Intel Xeon).", "PBEsol single points without a core hole and with each, in VASP, from a semilocal warm-up, 4 runs (180 atoms): 298 to 1,932 s each on 16 vCPUs (AMD EPYC).", "PBEsol single point without a core hole, in VASP, from a semilocal warm-up (180 atoms): 259 s on 16 vCPUs (AMD EPYC)."]}